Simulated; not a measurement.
{"formula": "MnFeZn6", "space_group": "P4/mmm", "property": "magnetocrystalline anisotropy and orbital moments", "method": {"name": "r²SCAN with spin–orbit coupling, in the projected form, by second variation, summed by tetrahedra", "program": "dft", "known_error": "On 20 ferromagnetic metals in our tests, given their measured structures and orders, it had the measured easy direction for 16 and the anisotropy constant within a factor of two for 10, but another order can reverse its sign. r²SCAN has no unique form for spins that can tilt. On 60 random magnets with small cells, in the DFT code but with smearing, older PAW data and coarser k-meshes, the spin–orbit part in its multicollinear form, which we trust less, differed from the projected form's by a median of 21%, and had the other sign for 6. In the projected form, second variation came within 10% of self-consistent runs for 56 of the 58 of those that had both."}, "notes": ["The anisotropy is for 0 K, and includes the dipolar energy. We haven't tested the orbital moments against measurements.", "An element's sites are numbered as they come in the structure.", "The remaining notes are on the crystal's structure and ground state.", "r²SCAN puts the magnetic metals Cr, Fe and Co too low in energy beside many of their compounds, so one that has been made can seem unstable, most of all where that element is among its competing phases.", "r²SCAN can give a metal moments that are too large, or that the real one lacks, and can choose the wrong order."], "values": {"anisotropy_constant_MJ_per_m3": -0.52, "anisotropy_energy_meV_per_magnetic_atom": -0.18, "easy_plane_at_right_angles_to": "c", "direction_is_clear_of_the_k_point_error": true, "field_that_turns_it_out_of_the_plane_T": 2.2, "spin_magnetisation_T": 0.59, "orbital_moments_μB": {"spins along c": {"Mn": 0.012, "Fe": 0.052, "Zn1": -0.002}, "spins along a": {"Mn": 0.01, "Fe": 0.057, "Zn1": -0.001}}}, "structure": {"cell": {"a": 5.381, "c": 3.714}, "sites": [["Mn", "1a", 0, 0, 0], ["Fe", "1c", 0.5, 0.5, 0], ["Zn", "2f", 0, 0.5, 0], ["Zn", "4k", 0.2544, 0.2544, 0.5]], "relaxed_in": "r²SCAN", "starting_structure": "a calculated one from the Alexandria database"}, "ground_state": {"method": "r²SCAN", "program": "dft", "energy_above_hull_meV_per_atom": 4, "magnetic_order": "ferromagnetic"}, "notes_on_the_results": {"notes": ["Spin–orbit coupling is added to the collinear state by second variation. In r²SCAN the spin moments within atomic spheres are Mn 3.57, Fe 2.54, Zn1 −0.07, Zn2 −0.07 μB. The magnetic atoms are taken to be those of Mn and Fe.", "The spins lie in the plane at right angles to c. Along c they cost 0.176 meV per magnetic atom more, so K = −0.52 MJ/m³, to within about 0.01 from the k-points and how they are summed.", "In meV per magnetic atom, the energy along a less that along c is made of −0.176 from spin–orbit coupling in second variation with smearing, −0.003 from removing the smearing and +0.002 from the dipolar fields between the atoms (without a sample's shape). Half the change in each element's spin–orbit energy is Mn −0.008, Fe −0.131, Zn −0.034. That splits what two elements cause together equally between them, and would add up to the first part if second order were exact.", "Orbital moments are means over a site's atoms, projected on orthogonalised (Löwdin) atomic orbitals, in second variation, and positive where parallel to the atom's spin.", "As a magnet it has no easy axis, and so no magnetic hardness.", "The dipolar part is summed over the spin density of the run without spin–orbit coupling. It leaves out each atom's field on itself, taking an atom to be all the points that lie nearest to it.", "In its projected form, r²SCAN sees the spin density only along the direction that is being tested, so a tilt of the spins away from that direction has no exchange field.", "The finest k-mesh has 3,456 points. The directions' energies are summed on it by tetrahedra, which have no smearing but converge more slowly with the k-mesh. The density, the spin and orbital moments and the elements' shares have a Gaussian smearing of 0.1 eV. The PAW data and the cutoff, of 561 eV, are the defaults of the DFT code."]}, "run_times": {"this_property": ["r²SCAN single point (8 atoms, 432 k-points, spin-polarised): 17 s on 4 vCPUs (Intel Xeon).", "NumPy and SciPy, dipolar sum over the spin density: 4 s on 4 vCPUs (Intel Xeon).", "r²SCAN single point with force-theorem magnetic anisotropy, continued from the converged state (8 atoms, 432 k-points, 3,456-point k-mesh for the non-self-consistent bands, spin-polarised): 2.2 min on 4 vCPUs (Intel Xeon).", "Together these used 10 vCPU-minutes."]}}